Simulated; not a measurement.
{"material": "amorphous Hf₅₆Nb₂₂La₁₆Y₆ oxide", "family": "amorphous high-κ oxides", "design": {"base": "Hf", "second": "Nb", "second_percent": 22, "third": "La", "third_percent": 16, "fourth": "Y", "fourth_percent": 6, "nitrogen": 0}, "nominal_atomic_percent": {"Hf": 18.67, "La": 5.33, "Nb": 7.33, "O": 66.67, "Y": 2.0}, "method": "One cell of this glass, which learned potentials quenched from the melt and DFT then relaxed. One cell's values scatter about the glass's. Springs kept the hot anions from pairing. So fast a quench leaves more disorder than a real glass has, and the composition may really crystallise or unmix. VASP then calculated the cells in r²SCAN+rVV10 at one k-point, without spin. A cell counts as relaxed if no force is over 0.15 eV/Å. A learned potential proposes how the ions follow a strain or a field, and directions in which it slides are pinned. That can leave one cell's modulus a fifth too high. The moduli are Voigt's averages, an upper bound. Neighbours are counted within 1.32 times the cation's usual distance to its three nearest anions, and their means are over the cations. The mean bond length averages each kind of bond's median. The formation energy is from the elements' crystals and molecules, whose runs had their own cutoff and k-meshes, with no correction. The electrons' responses are plain r²SCAN's. The spectrum is of independent electrons on a finer mesh, with the empty bands raised by HSE06's shift. Tauc's line is fitted where α is 30,000 to 200,000 per cm, and no gap is given where it ends well below the cells' lowest transitions. The index is at 633 nm, from ε∞ in a finite field, with that spectrum's dispersion.", "check_against_measurements": {"summary": "Against measurements on dense films and bulk glasses of oxides and oxynitrides, this method's mean error, and its root-mean-square error in a change, were: density 1% low and 5% (45 cases); Young's modulus 18% low and 21% (29 cases); index 1% high and 3% (34 cases); dielectric constant κ 3% low and 37% (76 cases); Tauc gap 13% low and 23% (31 cases, and 1 with no value). Over amorphous materials of all sorts, they were 1% high and 2% for 50 bond lengths, and 1% high and 13% for 53 coordination numbers. No formation energy or thermal conductivity was compared.", "properties": {"density": {"bar": "met", "least_change_taken_as_resolved": "12%"}, "Young's modulus": {"bar": "missed, with an error in a change of 21% (23% among films), against a bar of 11% and 64% for predicting no change", "least_change_taken_as_resolved": "26%"}, "refractive index": {"bar": "missed, with an error in a change of 4.1% among films, against a bar of 3.5% and 19% for predicting no change", "least_change_taken_as_resolved": "7%"}, "dielectric constant κ": {"bar": "missed, with an error in a change of 37% (45% among films), against a bar of 15% and 90% for predicting no change", "least_change_taken_as_resolved": "57%"}, "Tauc gap": {"bar": "missed, with an error in a change of 23%, against a bar of 9% and 39% for predicting no change", "least_change_taken_as_resolved": "26%"}, "mean bond length": {"bar": "missed, with an error in a change of 2.7% among films, against a bar of 2% and 22% for predicting no change", "least_change_taken_as_resolved": "4%"}, "mean coordination number": {"bar": "missed, with an error in a change of 13% (15% among films), against a bar of 10% and 69% for predicting no change", "least_change_taken_as_resolved": "17%"}}}, "atoms_in_the_cell": {"Hf": 18, "La": 6, "Nb": 8, "O": 68, "Y": 2}, "density_g_per_cm3": 7.472, "youngs_modulus_gpa": 134.472, "mean_coordination": 6.412, "mean_bond_length_angstrom": 2.169, "formation_energy_ev_per_atom": -3.568, "bulk_modulus_gpa": 111.744, "shear_modulus_gpa": 51.743, "failures": [], "structure_from_the_learned_potential": {"cubic_cell_side_angstrom": 11.062, "positions_angstrom": {"Hf": [[8.197, 8.661, 1.997], [7.058, 6.543, 6.251], [0.923, 8.102, 2.518], [6.577, 10.085, 10.692], [4.548, 4.28, 8.538], [4.461, 3.08, 2.753], [3.86, 5.203, 5.652], [0.907, 7.171, 5.844], [7.006, 5.462, 1.542], [8.914, 9.227, 5.394], [1.363, 3.357, 3.268], [5.504, 2.164, 10.836], [3.7, 8.586, 5.177], [2.127, 2.733, 10.666], [1.347, 5.468, 8.977], [9.229, 5.64, 3.958], [7.756, 2.405, 2.175], [2.831, 5.884, 0.835]], "La": [[1.123, 2.943, 6.712], [6.862, 3.034, 5.634], [0.792, 10.211, 7.683], [3.673, 8.12, 8.745], [10.476, 11.013, 0.338], [8.621, 3.98, 9.245]], "Nb": [[10.427, 4.934, 1.039], [4.086, 1.21, 7.495], [9.077, 0.886, 8.288], [6.817, 6.953, 9.585], [10.121, 1.175, 3.88], [5.008, 8.012, 1.673], [6.492, 10.128, 7.292], [2.376, 11.004, 3.274]], "O": [[3.512, 10.713, 4.779], [6.665, 7.202, 2.532], [3.041, 5.54, 7.669], [6.213, 9.677, 1.715], [5.74, 1.072, 6.534], [2.066, 4.23, 4.964], [3.84, 10.953, 2.194], [8.242, 2.526, 7.526], [1.485, 9.972, 1.68], [5.064, 7.026, 5.837], [3.182, 4.548, 10.252], [9.033, 6.302, 1.89], [7.087, 7.943, 0.153], [2.325, 8.469, 6.772], [10.592, 8.546, 6.357], [7.079, 1.287, 0.618], [5.172, 6.218, 9.258], [6.253, 8.785, 8.906], [9.992, 10.405, 9.072], [2.346, 0.92, 6.97], [10.636, 1.171, 7.246], [10.996, 6.89, 4.104], [4.942, 6.112, 1.087], [8.32, 5.008, 5.667], [0.839, 6.296, 1.467], [0.42, 5.815, 7.225], [2.909, 4.451, 2.317], [7.868, 6.324, 8.171], [4.514, 10.497, 8.012], [4.641, 8.626, 3.419], [7.55, 8.485, 6.775], [8.437, 9.977, 0.468], [9.454, 1.843, 9.834], [0.841, 3.55, 0.969], [10.638, 5.302, 10.243], [7.22, 0.076, 8.925], [3.907, 2.216, 9.184], [7.91, 9.806, 3.676], [8.897, 3.785, 0.878], [5.779, 4.892, 6.913], [2.14, 6.845, 10.149], [2.114, 9.552, 9.434], [3.907, 3.187, 6.831], [4.582, 8.792, 11.004], [4.986, 4.277, 4.276], [5.515, 9.611, 5.75], [3.755, 2.321, 0.83], [6.029, 3.593, 1.345], [2.723, 6.746, 4.89], [6.179, 3.447, 9.432], [8.145, 10.839, 6.515], [1.477, 0.918, 10.563], [6.016, 1.792, 3.297], [8.323, 7.334, 4.672], [4.996, 0.251, 10.578], [10.346, 10.652, 4.739], [0.025, 2.559, 4.75], [2.997, 7.669, 1.756], [1.149, 3.466, 9.009], [0.815, 1.198, 2.824], [10.618, 4.409, 3.013], [9.425, 1.208, 2.059], [2.977, 2.001, 3.58], [10.206, 8.849, 2.079], [1.81, 9.102, 4.067], [7.71, 4.392, 3.144], [7.499, 5.521, 10.65], [8.448, 1.991, 4.193]], "Y": [[5.707, 10.651, 3.685], [3.025, 10.495, 0.087]]}}, "structure_relaxed_by_dft": {"cubic_cell_side_angstrom": 11.04, "positions_angstrom": {"Hf": [[8.183, 8.638, 2.0], [7.043, 6.537, 6.228], [0.934, 8.074, 2.53], [6.558, 10.086, 10.695], [4.541, 4.287, 8.52], [4.449, 3.073, 2.744], [3.851, 5.202, 5.636], [0.914, 7.137, 5.841], [6.983, 5.43, 1.541], [8.915, 9.21, 5.389], [1.359, 3.353, 3.255], [5.481, 2.155, 10.814], [3.696, 8.581, 5.172], [2.119, 2.715, 10.627], [1.333, 5.458, 8.965], [9.214, 5.632, 3.946], [7.752, 2.392, 2.164], [2.832, 5.871, 0.839]], "La": [[1.144, 2.937, 6.69], [6.843, 3.033, 5.587], [0.794, 10.189, 7.664], [3.659, 8.089, 8.726], [10.469, 10.951, 0.323], [8.595, 3.983, 9.231]], "Nb": [[10.409, 4.931, 1.034], [4.078, 1.208, 7.477], [9.052, 0.889, 8.267], [6.815, 6.958, 9.561], [10.114, 1.153, 3.856], [5.005, 7.992, 1.676], [6.486, 10.105, 7.29], [2.372, 10.984, 3.266]], "O": [[3.522, 10.706, 4.772], [6.664, 7.181, 2.531], [3.039, 5.554, 7.651], [6.203, 9.658, 1.725], [5.743, 1.081, 6.54], [2.06, 4.246, 4.947], [3.839, 10.934, 2.188], [8.225, 2.533, 7.504], [1.474, 9.947, 1.683], [5.05, 7.031, 5.847], [3.16, 4.547, 10.217], [9.008, 6.282, 1.893], [7.063, 7.942, 0.162], [2.314, 8.442, 6.764], [10.579, 8.515, 6.354], [7.037, 1.244, 0.634], [5.169, 6.206, 9.25], [6.238, 8.784, 8.896], [9.955, 10.371, 9.034], [2.345, 0.911, 6.937], [10.62, 1.177, 7.233], [10.986, 6.871, 4.096], [4.928, 6.08, 1.095], [8.302, 4.997, 5.65], [0.828, 6.279, 1.463], [0.411, 5.763, 7.205], [2.895, 4.439, 2.31], [7.852, 6.309, 8.143], [4.494, 10.478, 8.006], [4.643, 8.611, 3.422], [7.537, 8.471, 6.772], [8.428, 9.948, 0.47], [9.421, 1.847, 9.82], [0.838, 3.551, 0.949], [10.606, 5.309, 10.214], [7.191, 0.102, 8.916], [3.89, 2.221, 9.17], [7.904, 9.8, 3.68], [8.856, 3.792, 0.872], [5.761, 4.889, 6.887], [2.129, 6.832, 10.142], [2.083, 9.506, 9.424], [3.885, 3.193, 6.817], [4.572, 8.774, 10.99], [4.978, 4.292, 4.249], [5.501, 9.6, 5.759], [3.734, 2.328, 0.83], [6.016, 3.564, 1.335], [2.72, 6.745, 4.861], [6.166, 3.451, 9.425], [8.152, 10.82, 6.514], [1.471, 0.903, 10.518], [5.999, 1.799, 3.307], [8.319, 7.332, 4.666], [4.959, 0.246, 10.553], [10.36, 10.604, 4.717], [0.033, 2.534, 4.731], [2.992, 7.653, 1.765], [1.137, 3.459, 8.981], [0.825, 1.204, 2.788], [10.602, 4.4, 3.009], [9.43, 1.224, 2.026], [2.974, 2.001, 3.591], [10.189, 8.81, 2.096], [1.824, 9.09, 4.067], [7.696, 4.368, 3.149], [7.478, 5.531, 10.636], [8.44, 1.963, 4.169]], "Y": [[5.707, 10.641, 3.687], [3.007, 10.457, 0.087]]}}, "run_times": ["melt and quench on the learned potential PET-MAD-S 1.6 (with VASP's single points, to correct its pressure), 6 runs (99 to 102 atoms): 6,703 to 15,864 s each on 4 vCPUs (AMD EPYC).", "r²SCAN+rVV10 relaxation in VASP, 6 runs (99 to 102 atoms): 354 to 2,585 s each on 16 vCPUs (AMD EPYC, Intel Xeon).", "r²SCAN response to a field in VASP, 4 runs (99 to 102 atoms): 3,583 to 4,807 s each on 16 vCPUs (AMD EPYC).", "r²SCAN+rVV10 force constants in VASP, 4 runs (99 to 102 atoms): 1,069 to 1,288 s each on 16 vCPUs (AMD EPYC, Intel Xeon).", "r²SCAN+rVV10 elastic constants in VASP, 6 runs (99 to 102 atoms): 1,744 to 3,958 s each on 16 vCPUs (AMD EPYC, Intel Xeon).", "HSE06 levels in VASP, 4 runs (99 to 102 atoms): 349 to 1,084 s each on 16 vCPUs (AMD EPYC, Intel Xeon).", "r²SCAN optical spectrum in VASP, 4 runs (99 to 102 atoms): 663 to 1,616 s each on 16 vCPUs (AMD EPYC, Intel Xeon).", "r²SCAN response to a field in VASP (again, by damped steps, as the Born charges had missed their sum rule) (99 atoms): 5,552 s on 16 vCPUs (AMD EPYC)."]}